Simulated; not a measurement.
{"film": "amorphous In–Zn oxide (In:Zn = 1:3)", "defect": "one added H", "method": "Plane-wave PAW DFT in VASP 6.6.1, with the potentials In_d, Ga_d_GW, Zn, O and H, at 450 eV, in a periodic amorphous cell of about 72 metal atoms, made self-consistent at the one k-point (¼, ¼, ¼). Each run begins with a rough one in PBEsol, which in a charged cell gives a BRMIX warning, as it starts from neutral atoms. Every run is a single point at a structure that r²SCAN relaxed in our DFT code, in a cell that a learned potential had quenched. A defect's structure is a minimum from a search about one site. It needn't be the lowest there, nor its charge the stable one. The cell has one defect for about 100 O, and a uniform background cancels any charge. Its O are matched to the perfect film's by the least movement, which also names any vacant site, and a distance from the defect is from the nearest of that site and its H. r²SCAN and LAK are meta-GGAs, and HSE06 is a screened hybrid. A quadrupole coupling, as NMR sees it, is C_Q = eQV_zz/h, where V_zz is the largest principal value in size of the electric field gradient at the nucleus, with the atoms at rest and no spin. η is that tensor's asymmetry, from 0 to 1, and near 1 the sign of C_Q means little. Q is 2.85783 for ²H, −25.58 for ¹⁷O, 772 for ¹¹⁵In, 107 for ⁷¹Ga and 122 for ⁶⁷Zn, in mb (Pyykkö, Mol. Phys. 116, 1328, 2018), the last good to 8%. The cores are frozen, so their polarisation is left out. The atoms described are any H, any hydroxyl's O, the nearest metal to any H on metal and, where electrons are trapped, the nearby metal or pair of metals whose spheres gain most s electrons in r²SCAN. Beside an H, those must also match the metals that hold the electrons in our DFT code. If that leaves no O or no metal, the most changed one is added, which is that within 4 Å whose 1s level the defect moves most, up or down. In, Ga and Zn count as bonded to O within 2.65, 2.35 and 2.5 Å, and to H within 2.45, 2.2 and 2.25, and H to O within 1.3.", "film's_making": "The film is modelled by 7 cubic, periodic and stoichiometric cells of 153 atoms, with no surface and no hydrogen of their own. A learned potential cooled each from a melt, at 30 K/ps from 1,900 to 700 K, at no pressure. Most compositions were cooled more slowly, but those like this one then tend to crystallise. 3 more of this film's cells were dropped for beginning to crystallise. r²SCAN relaxed the cells to zero pressure, though a cube keeps a shear stress of about 1 GPa, and aged them: it put a vacancy (neutral, and +2) or a proton at each O, or a hydride beside each metal atom, relaxed, undid that and relaxed again, and kept any form that was over 0.04 eV lower with no O–O or metal–metal bond. A wider search can still find lower ones. A sputtered or ALD film isn't made so, and its structure may differ.", "known_errors": "Against PySCF's r²SCAN with all electrons in 11 small molecules, the gradients at In, Ga and Zn were on average 10 to 12% too small with the usual potentials, and 2 to 4% with semicore ones, which free the next s and p shells. With either they were about 4% too small at O, and 3% too large at H. In four cells of amorphous InGaZnO₄, semicore potentials raised In's by 10%, Ga's by 9% and Zn's by 4%. No value here is corrected for that. In five defects' cells with the usual potentials, a cutoff of 600 eV or four k-points moved an element's in r²SCAN by under 1% on average. No larger cell was tried, and no second code has repeated a film.", "lab_check": "Against seven measured couplings of Zn, Ga and O in crystalline oxides and hydroxides, r²SCAN's median miss was 20%, which misses our bar of 15%, LAK's 20% and HSE06's 18%. r²SCAN's were 20 to 26% too small at three Ga, 43% at the one Zn, and up to 17% too large at three O. With semicore potentials, which we tried afterwards, its median miss was 18%. We found none at In or H, or in a film.", "series": "Quadrupole couplings: added H atoms in amorphous In–Zn oxide (In:Zn = 1:3)", "cell": {"name": "cell 1, site 129", "atoms_with_no_defect": "In18 Zn54 O81", "side_Å": 12.35, "film's_density_g/cm³": 6.03}, "charge": "+1", "hydrogen_is": "a hydroxyl", "atoms_within_4_Å_of_the_defect_or_described_below,_by_their_numbers_in_this_cell,_xyz_in_Å": "H 153: 0.00 0.00 0.00; O 144: -0.66 -0.71 -0.28; O 129: 0.74 1.36 -0.05; Zn 71: -2.10 0.71 -0.80; Zn 24: -0.33 1.83 1.60; Zn 48: -1.51 -1.55 1.25; Zn 29: 0.05 -1.75 -1.80; In 17: 0.75 1.23 -2.19; O 98: 0.25 -1.64 2.22; O 111: -2.17 1.39 1.04; In 1: 1.86 -2.07 0.82; O 138: 1.90 -2.13 -1.32; O 133: -1.22 2.11 -2.10; O 106: -0.12 -0.44 -3.21; In 6: 2.79 1.62 0.34; O 120: 2.98 -0.38 1.38; O 78: 0.65 1.07 3.13; O 119: 2.88 0.80 -1.78; O 95: -2.83 -0.46 -2.21; O 90: -1.10 -3.28 -1.89; O 137: 0.01 3.80 1.11; O 136: -3.17 -1.13 2.10; In 8: -0.87 3.80 -0.80", "nuclei": [{"nucleus": "²H of atom 153", "is": "a hydroxyl's H", "neighbours_(and_how_many_O_each_metal_has)": "nearest O at 1.015 and 1.55 Å; its O has Zn at 1.94 Å (4 O), Zn at 1.97 Å (4 O), Zn at 2.09 Å (4 O)", "C_Q_MHz": {"r²SCAN": 0.157, "LAK": 0.152, "HSE06": 0.157}, "η": {"r²SCAN": 0.05, "LAK": 0.06, "HSE06": 0.05}}, {"nucleus": "¹⁷O of atom 144", "is": "a hydroxyl's O", "neighbours_(and_how_many_O_each_metal_has)": "Zn at 1.94 Å (4 O), Zn at 1.97 Å (4 O), Zn at 2.09 Å (4 O); H at 1.015 Å", "from_the_defect_Å": 1.02, "in_the_perfect_film": "Zn at 1.93 Å (4 O), Zn at 1.94 Å (4 O), Zn at 2.05 Å (4 O), In at 2.26 Å (5 O)", "moved_from_there_Å": 0.23, "in_the_perfect_film_in_r²SCAN": {"C_Q_MHz": 3.15, "η": 0.62}, "C_Q_MHz": {"r²SCAN": -3.8, "LAK": -4.14, "HSE06": -3.82}, "η": {"r²SCAN": 0.52, "LAK": 0.44, "HSE06": 0.53}}, {"nucleus": "⁶⁷Zn of atom 29", "is": "the most changed metal within 4 Å", "neighbours": "O at 1.91, 1.93, 1.95 and 1.97 Å; nearest metal Zn at 2.78 Å", "from_the_defect_Å": 2.51, "in_the_perfect_film": "O at 1.91, 1.92, 1.94 and 1.99 Å; nearest metal Zn at 2.70 Å", "moved_from_there_Å": 0.15, "in_the_perfect_film_in_r²SCAN": {"C_Q_MHz": -11.2, "η": 0.89}, "C_Q_MHz": {"r²SCAN": 12.5, "LAK": 12.8, "HSE06": 13.0}, "η": {"r²SCAN": 0.53, "LAK": 0.53, "HSE06": 0.55}}], "other_atoms_within_4_Å": {"columns": "the atom (and its neighbours), its distance from the defect in Å, C_Q in MHz in the perfect film in r²SCAN, the same here in r²SCAN, LAK and HSE06, and η here in r²SCAN", "rows": ["O 129 (In2Zn, was In3Zn) 1.55 4.14 3.34 3.05 3.56 0.54", "Zn 71 (4 O) 2.36 -20.6 -25.2 -25.8 -26.4 0.54", "Zn 24 (4 O) 2.45 20.7 15.5 16.0 16.0 0.80", "Zn 48 (4 O) 2.51 -24.8 21.6 22.0 22.0 0.95", "In 17 (5 O) 2.62 228 227 225 239 0.51", "O 98 (In3Zn) 2.77 -1.78 -2.25 -2.17 -2.35 0.38", "O 111 (InZn3) 2.78 4.44 4.73 4.50 4.88 0.54", "In 1 (5 O) 2.90 246 -208 -207 -221 0.99", "O 138 (InZn3) 3.15 1.40 -1.51 -1.44 -1.65 0.29", "O 133 (In2Zn2) 3.22 -1.93 -1.18 -1.19 -1.15 0.13", "O 106 (InZn3) 3.24 -2.96 -3.10 -2.99 -3.20 0.81", "In 6 (6 O) 3.25 -233 -242 -240 -252 0.21", "O 120 (In2Zn2) 3.30 3.18 2.78 2.64 2.92 0.91", "O 78 (InZn3) 3.37 3.14 3.58 3.39 3.73 0.32", "O 119 (In3Zn2) 3.48 1.81 1.44 -1.34 1.63 0.99", "O 95 (Zn4) 3.62 3.02 3.10 2.96 3.18 0.81", "O 90 (Zn4) 3.94 -2.33 -2.07 -2.03 -2.11 0.43", "O 137 (InZn3) 3.95 1.92 1.74 1.70 1.77 0.70", "O 136 (In2Zn2) 3.97 1.25 -1.49 -1.40 -1.56 0.83", "In 8 (5 O, was 6 O) 3.98 265 273 271 285 0.41"]}, "run_times": ["r²SCAN ground state, with core levels and field gradients, in VASP, 2 runs (153 to 154 atoms): 464 to 1,467 s each on 16 vCPUs (AMD EPYC).", "LAK ground state, with core levels and field gradients, in VASP (154 atoms): 685 s on 16 vCPUs (AMD EPYC).", "HSE06 ground state, with core levels and field gradients, in VASP (154 atoms): 2,286 s on 16 vCPUs (AMD EPYC)."]}